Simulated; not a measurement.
{"formula": "BaPdAu2", "space_group": "R-3m", "property": "plasma frequency and Fermi velocity", "method": {"name": "r²SCAN", "program": "The DFT code and BoltzTraP2 26.3.1", "known_error": "In our tests on 28 metals, its plasma frequencies missed the measured ones by 13% in the median and were mostly too high, most of all in the magnets Fe and FeSn, at 1.7 and 2.6 times the measured."}, "notes": ["BoltzTraP2 interpolated the bands from 1465 irreducible k-points. The sums over the Fermi surface are at 300 K, without spin–orbit coupling. The plasma frequency is Drude's, unscreened. All electrons are taken to have one mean free path λ, which isn't calculated. Correlations that make electrons heavier are left out."], "structure": {"cell": {"a": 4.67, "c": 16.274}, "sites": [["Ba", "3a", 0, 0, 0], ["Pd", "3b", 0, 0, 0.5], ["Au", "6c", 0, 0, 0.1978]], "relaxed_in": "r²SCAN", "starting_structure": "a calculated one from the Alexandria database"}, "values": {"plasma_frequency_eV": 5.11, "rms_fermi_velocity_1e5_m_per_s": 7.12, "resistivity_times_mean_free_path_1e-16_ohm_m2": 14.3, "lowest_plasma_frequency_eV": 2.57, "highest_plasma_frequency_eV": 5.99, "resistivity_times_mean_free_path_along_best_axis_1e-16_ohm_m2": 10.8, "resistivity_times_mean_free_path_along_worst_axis_1e-16_ohm_m2": 41.5}, "ground_state": {"method": "r²SCAN", "program": "dft", "energy_above_hull_meV_per_atom": 100, "magnetic_order": "none"}, "notes_on_the_results": {"notes": ["The plasma frequency is 5.99 eV in the ab plane and 2.57 along c, with a root mean square of 5.11. On their own k-mesh, these sums have 0.51 states per eV and atom at the Fermi level.", "The resistivity times λ is 10.8 × 10⁻¹⁶ Ω m² in the ab plane and 41.5 along c, with a harmonic mean of 14.3."]}, "run_times": {"this_property": ["r²SCAN single point with band energies, 5 runs (4 atoms, 500 k-points): from 11 s (bands at 208 k-points) to 41 s (bands at 320 k-points) on 4 vCPUs, summing to 2.0 min.", "r²SCAN single point with band energies, 2 runs (4 atoms, 500 k-points): 7 s (bands at 550 k-points) and 15 s (bands at 1,465 k-points) on 16 vCPUs (Intel Xeon).", "BoltzTraP2, band interpolation and Boltzmann transport, 4 runs (4 atoms): from 6 s (2 bands, 80 irreducible k-points) to 17 s (3 bands, 1,465 irreducible k-points) on 4 vCPUs (Intel Xeon), summing to 38 s.", "Together these used 16 vCPU-minutes."]}}